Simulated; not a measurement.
{"formula": "MnGeTeO6", "space_group": "P312", "property": "relaxed structure and formation energy", "method": {"name": "r²SCAN+U (U = 1.7 eV on Mn)", "program": "dft", "known_error": "On oxides and halides with a U in our tests, it missed measured formation enthalpies by 0.03 eV per atom and volumes by 1% on average. Its competing phases and elements may have used one too. Put on one zero, their energies agreed within 0.13 meV per atom in nine of ten, but about one magnetic run in fifty ended in another state."}, "notes": ["A learned potential took the relaxation's first steps, and DFT finished it. No distortion of lower symmetry was looked for, except any that an order of spins or orbitals brings, so the crystal may be unstable against one.", "The values with spin–orbit coupling rest on a further run, with no atom moved and the spins started along c. All the others leave it out.", "The hull is built from a list of measured and predicted phases of these elements, in the same method. Most of those were relaxed by a learned potential and then loosely by DFT, which in a few left the potential's cell as it was.", "The energies of the metals with a U, and of O₂, F₂ and Cl₂, each have a shift that is fitted to measured formation enthalpies.", "Our list of phases has no other structure of this formula, so none was compared.", "Its gap is called direct or indirect in the zone of the magnetic cell, which is 4 times as large as the crystal's primitive cell and folds its bands.", "In our tests on oxides of divalent Mn or Ni, the gap in r²SCAN with a U was mostly too narrow, by up to 1.8 eV.", "r²SCAN+U can choose the wrong magnetic order, or give one to a crystal that really has none."], "structure": {"cell": {"a": 5.012, "c": 4.697}, "sites": [["Mn", "1a", 0, 0, 0], ["Ge", "1d", "1/3", "2/3", 0.5], ["Te", "1f", "2/3", "1/3", 0.5], ["O", "6l", 0.0045, 0.3655, 0.7235]], "relaxed_in": "r²SCAN+U (U = 1.7 eV on Mn)", "before_relaxation": {"source": "a calculated one from the Open Quantum Materials Database", "space_group": "P312", "cell": {"a": 5.028, "c": 4.645}, "sites": [["Mn", "1a", 0, 0, 0], ["Ge", "1d", "1/3", "2/3", 0.5], ["Te", "1f", "2/3", "1/3", 0.5], ["O", "6l", 0.0046, 0.3639, 0.7284]]}}, "values": {"formation_energy_eV_per_atom": -1.667, "energy_above_hull_meV_per_atom": 0, "band_gap_eV": 2.24, "gap_is_direct": false, "least_direct_gap_eV": 2.33, "density_g_per_cm3": 5.71, "volume_Å3_per_atom": 11.35, "magnetic_order": "antiferromagnetic", "kind_of_order_is_decided_in_this_method": true, "net_moment_μB_per_formula_unit": 0.0, "formation_energy_with_spin_orbit_eV_per_atom": -1.659, "band_gap_with_spin_orbit_eV": 2.25, "dimensions_of_bonding": 3, "is_polar": false, "nearest_neighbours_Å": {"Ge–O": 1.9, "Te–O": 1.93, "Mn–O": 2.24}, "neighbours": {"Mn": "6 O at 2.24 Å [MnO₆ octahedron]", "Ge": "6 O at 1.90 Å [GeO₆ octahedron, angles 83 to 93°]", "Te": "6 O at 1.93 Å [TeO₆ octahedron, angles 81 to 93°]", "O": "1 Ge at 1.90 Å, 1 Te at 1.93 Å (Ge–O–Te 98°) and 1 Mn at 2.24 Å"}, "shortest_distances_of_other_pairs_Å": {"Mn–Ge": 3.73}, "lowest_mixture_of_other_formulas": [{"formula": "Mn2TeO6", "space_group": "P312", "share_of_atoms": 0.5, "formation_energy_eV_per_atom": -1.665, "structure_is_from": "our own calculations"}, {"formula": "GeO2", "space_group": "P4_2/mnm", "share_of_atoms": 0.25, "formation_energy_eV_per_atom": -1.917, "structure_is_from": "the Materials Project"}, {"formula": "Ge(TeO3)2", "space_group": "P2_1/c", "share_of_atoms": 0.25, "formation_energy_eV_per_atom": -1.422, "structure_is_from": "the Materials Project"}], "energy_above_that_mixture_meV_per_atom": 0}, "notes_on_the_results": {"notes": ["Through its 6 O, Mn shares corners with 6 Ge and 6 Te. Through its 6 O, Ge shares edges with 3 Te, and corners with 6 Mn. Through its 6 O, Te shares edges with 3 Ge, and corners with 6 Mn.", "The formation energy is relative to Mn's fitted energy, diamond Ge, trigonal Te and O₂'s fitted energy.", "Occupations of the d shells' natural orbitals, out of 1 for each spin, with U = 1.7 eV on Mn: Mn, majority 1.00 × 3, 0.99 × 2 and minority 0.07 × 2, 0.02, 0.01 × 2."]}, "run_times": {"relaxation_and_ground_state": ["The learned potential PET-OMat, first guess at the structure, which DFT may not use (9 atoms): 9 s on 4 vCPUs (Intel Xeon).", "r²SCAN+U single point, 9 runs (spin-polarised): from 9 s (9 atoms, 96 k-points) to 24 s (9 atoms, 8×8×8 k-mesh) on 4 vCPUs (AMD EPYC), summing to 2.1 min.", "r²SCAN+U single point, 4 runs (spin-polarised): from 17 s (36 atoms, 48 k-points, light settings) to 44 s (36 atoms, 128 k-points) on 16 vCPUs (AMD EPYC), summing to 96 s.", "r²SCAN+U relaxation (9 atoms, 96 k-points, spin-polarised, 6 steps): 16 s on 4 vCPUs (AMD EPYC).", "r²SCAN+U single point with band energies, 4 runs (36 atoms, spin-polarised): from 25 s (18 k-points, bands at 11 k-points) to 1.9 min (128 k-points, bands at 43 k-points) on 16 vCPUs (AMD EPYC), summing to 4.6 min.", "r²SCAN+U+SOC single point with band energies (36 atoms, 18 k-points, bands at 11 k-points): 4.2 min on 16 vCPUs (AMD EPYC).", "Together these used 3.0 vCPU-hours."]}}